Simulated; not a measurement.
{"formula": "MnAu3Te4", "space_group": "P-43m", "property": "magnetocrystalline anisotropy and orbital moments", "method": {"name": "r²SCAN with spin–orbit coupling, by second variation with a local stand-in for r²SCAN's exchange–correlation kernel in the spins' response", "program": "dft", "known_error": "We haven't tested its orbital moments against measurements."}, "notes": ["These values belong to the calculated collinear order, which may well not be the real one, and another order would have others.", "In the calculated order, spins are opposed in all of the Mn–Mn pairs at 5.96 Å and in none at 8.44 Å. The real crystal's pattern can be another.", "Orbital moments are means over a site's atoms, within atomic spheres, in second variation, and positive where parallel to the atom's spin.", "The finest k-mesh has 125 points, with 228 empty bands and a smearing of 0.1 eV.", "The remaining notes are on the crystal's structure and ground state.", "r²SCAN+rVV10 can give a metal moments that are too large, or that the real one lacks, and can choose the wrong order."], "structure": {"cell": {"a": 5.965}, "sites": [["Mn", "1a", 0, 0, 0], ["Au", "3d", 0.5, 0, 0], ["Te", "4e", 0.28, 0.28, 0.28]], "relaxed_in": "r²SCAN+rVV10", "starting_structure": "a calculated one from the Alexandria database"}, "values": {"anisotropy_constant_MJ_per_m3": null, "orbital_moments_μB": {"spins along a": {"Mn": 0.007, "Te": 0.005}}}, "ground_state": {"method": "r²SCAN+rVV10", "program": "dft", "energy_above_hull_meV_per_atom": 98, "magnetic_order": "antiferromagnetic"}, "notes_on_the_results": {"notes": ["Spin–orbit coupling is added to the collinear state by second variation. In r²SCAN the spin moments within atomic spheres are Mn ±4.30, Te ±0.04 μB.", "The crystal and its order are cubic, so to second order in the coupling no direction is favoured. The fourth-order constant that is left isn't calculated. In a metal it is usually some hundredths of a MJ/m³, but can be much more where an atom has a large orbital moment."]}, "run_times": {"this_property": ["r²SCAN single point with force-theorem magnetic anisotropy (16 atoms, 5×5×5 k-mesh, spin-polarised): 53 s on 16 vCPUs (AMD EPYC)."]}}